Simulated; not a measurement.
{"formula": "NiPtF6", "space_group": "P-31c", "property": "band gap", "method": {"name": "HSE06, without phonons or spin–orbit coupling, but for the values that name the coupling", "program": "dft", "known_error": "In our tests on 44 magnetic insulators of 3d metals, HSE06 missed the measured gap, mostly an edge of absorption, by 0.7 eV on average, and was usually too wide."}, "notes": ["The least direct gap is taken within one spin.", "Excitations within a partly filled d shell can absorb light far below this gap.", "That is with the moments along c, and is only an estimate, since a magnet's band edges may be other states in the two methods.", "The remaining notes are on the crystal's structure and ground state.", "r²SCAN+U can choose the wrong magnetic order, or give one to a crystal that really has none."], "caution": "The crystal's structure or ground state is in some doubt; see the notes after the results.", "values": {"band_gap_eV": 4.24, "gap_type": "between opposite spins", "valence_top_at": "Γ", "conduction_bottom_at": "M", "least_direct_gap_eV": 4.28, "least_direct_gap_at": "M", "band_gap_with_spin_orbit_eV": 4.02, "sizes_of_the_largest_moments_within_atomic_spheres_μB": {"Ni": 1.76}}, "structure": {"cell": {"a": 4.856, "c": 9.187}, "sites": [["Ni", "2c", "1/3", "2/3", 0.25], ["Pt", "2b", 0, 0, 0], ["F", "12i", 0.0021, 0.3278, 0.1231]], "relaxed_in": "r²SCAN+U (U = 2.4 eV on Ni)", "starting_structure": "a calculated one from the Alexandria database"}, "ground_state": {"method": "r²SCAN+U", "program": "dft", "energy_above_hull_meV_per_atom": 9, "band_gap_eV": 2.66, "band_gap_with_spin_orbit_eV": 2.44, "magnetic_order": "ferromagnetic"}, "notes_on_the_results": {"notes": ["The valence top is in the majority spin, and the conduction bottom in the other.", "The gap with spin–orbit coupling is HSE06's, less the 0.22 eV that the coupling takes from the gap in r²SCAN+U on this structure.", "The remaining notes are on the crystal's structure and ground state.", "The crystal lies 9 meV per atom above another structure of this formula, a measured one (COD 1536617) in space group R-3."]}, "run_times": {"this_property": ["HSE06 single point with band energies (16 atoms, 48 k-points, bands at 4 k-points, spin-polarised): 51 s on 16 vCPUs (AMD EPYC)."]}}